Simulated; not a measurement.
{"formula": "RbLiPbCl6", "space_group": "P312", "property": "effective masses", "method": {"name": "r²SCAN+rVV10 without spin–orbit coupling or phonons, as the bare bands' conductivity masses, averaged over each edge's carriers at 300 K", "program": "The DFT code and BoltzTraP2 26.3.1", "known_error": "We have no test on bands as narrow as its holes', whose masses depend strongly on the functional, and whose real carriers often hop as small polarons, while in our tests the electrons' masses of 12 semiconductors were 8% off HSE06's."}, "notes": ["A carrier's mass is the harmonic mean over directions.", "The distance to the next band is the least at one k-point, among the states within 0.1 eV of the edge.", "A density-of-states mass gives the effective density of states at 300 K, and can lie under the conductivity mass where a band isn't parabolic.", "Coordinates of k are in the reciprocal axes of the conventional cell.", "The remaining notes are on the crystal's structure and ground state.", "The gap of a halide in r²SCAN+rVV10 is typically 25 to 35% too narrow, by our tests."], "structure": {"cell": {"a": 6.572, "c": 7.214}, "sites": [["Rb", "1a", 0, 0, 0], ["Li", "1d", "1/3", "2/3", 0.5], ["Pb", "1f", "2/3", "1/3", 0.5], ["Cl", "6l", 0.3691, 0, 0.7028]], "relaxed_in": "r²SCAN+rVV10", "starting_structure": "a calculated one from the Alexandria database"}, "values": {"electron_mass_mₑ": 1.5, "electron_masses_by_direction_mₑ": {"in the ab plane": 1.5, "along c": 1.6}, "electron_density_of_states_mass_mₑ": 1.3, "effective_density_of_conduction_states_at_300_K_per_cm3": 3.7e+19, "conduction_bottom_at": "Γ", "distance_to_the_next_conduction_band_eV": 4.85, "hole_mass_mₑ": 8.9, "hole_masses_by_direction_mₑ": {"in the ab plane": 6.4, "along c": 43}, "hole_density_of_states_mass_mₑ": 25, "effective_density_of_valence_states_at_300_K_per_cm3": 3.1e+21, "valence_top_at": "near k = (0.11, 0.11, 0.33)", "distance_to_the_next_valence_band_eV": 0.0}, "ground_state": {"method": "r²SCAN+rVV10", "program": "dft", "energy_above_hull_meV_per_atom": 51, "magnetic_order": "none"}, "run_times": {"this_property": ["r²SCAN+rVV10 single point with band energies, 2 runs (9 atoms, 4×4×4 k-mesh): 9 s (bands at 1 k-point) and 22 s (bands at 40 k-points) on 4 vCPUs (Intel Xeon).", "r²SCAN+rVV10 single point with band energies, 4 runs (9 atoms, 4×4×4 k-mesh): from 8 s (bands at 240 k-points) to 20 s (bands at 320 k-points) on 16 vCPUs, summing to 57 s.", "BoltzTraP2, band interpolation and Boltzmann transport (9 atoms, 9 bands, 473 irreducible k-points): 10 s on 4 vCPUs (AMD EPYC).", "Together these used 18 vCPU-minutes."]}}